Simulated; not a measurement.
{"formula": "PbZnNiO4", "space_group": "Imma", "property": "magnetic ground state among collinear orders", "method": {"name": "r²SCAN+U (U = 2.4 eV on Ni)", "program": "dft", "known_error": "On oxides and halides with a U in our tests, it told rightly whether a magnet has a net moment or is an antiferromagnet in 158 of 184, missed measured ordered moments by 0.3 μB on average, and gave an order to 10 of 11 that really have none. Its competing phases and elements may have used any of our builds. Put on one zero, their energies agreed within 0.13 meV per atom in nine of ten, but about one magnetic run in fifty ended in another state."}, "notes": ["The moments are spins alone, and a site's is that within a sphere whose radius is about 0.4 of its atom's shortest bond.", "A label such as O1 counts that element's sites, in the structure's order.", "The values with spin–orbit coupling rest on a further run, with no atom moved and the spins started along c. All the others leave it out.", "In our tests on oxides of divalent Mn or Ni, the gap in r²SCAN with a U was mostly too narrow, by up to 1.8 eV."], "caution": "Some of these results are doubtful; see the notes after them.", "structure": {"cell": {"a": 6.086, "b": 6.424, "c": 8.646}, "sites": [["Pb", "4a", 0, 0, 0], ["Zn", "4e", 0, 0.25, 0.6363], ["Ni", "4c", 0.25, 0.25, 0.25], ["O", "8h", 0, 0.021, 0.2462], ["O", "8i", 0.2458, 0.25, 0.009]], "relaxed_in": "r²SCAN+U (U = 2.4 eV on Ni)", "starting_structure": "a calculated one from the Alexandria database"}, "values": {"magnetic_order": "antiferromagnetic", "kind_of_order_is_decided_in_this_method": true, "net_moment_μB_per_formula_unit": 0.0, "site_moments_μB": {"Ni": [1.7, -1.7], "O1": [0.08, -0.08], "O2": [0.03, -0.03]}, "with_spin_orbit": {"sizes_of_spin_moments_μB": {"Ni": 1.7}}, "without_it_on_the_same_k_points": {"sizes_of_spin_moments_μB": {"Ni": 1.7}}, "list_of_orders": [{"order": "the ground state's order (spins opposed in none of the Ni–Ni pairs at 3.04 Å, all at 5.39 Å and none at 6.42 Å)", "energy_meV_per_magnetic_atom": -5.0}, {"order": "spins opposed in none of the Ni–Ni pairs at 3.04 Å, half at 5.39 Å and all at 6.42 Å", "energy_meV_per_magnetic_atom": -3.5}, {"order": "spins opposed in half of the Ni–Ni pairs at 3.04 Å, half at 5.39 Å and all at 6.42 Å", "energy_meV_per_magnetic_atom": -2.6}, {"order": "spins opposed in half of the Ni–Ni pairs at 3.04 Å, half at 5.39 Å and none at 6.42 Å", "energy_meV_per_magnetic_atom": -1.7}, {"order": "spins opposed in all of the Ni–Ni pairs at 3.04 Å, none at 5.39 Å and none at 6.42 Å", "energy_meV_per_magnetic_atom": -0.9}, {"order": "parallel spins", "energy_meV_per_magnetic_atom": 0}]}, "ground_state": {"method": "r²SCAN+U", "program": "dft", "energy_above_hull_meV_per_atom": 13}, "notes_on_the_results": {"notes": ["By their coarse meshes of k-points, the list's energies can be several meV off.", "Spins are parallel out to 3.04 Å, and opposed in all of the Ni–Ni pairs at 5.39 Å and in none at 6.09 Å. The spins form alternating (001) layers, 4.3 Å apart.", "This is the lowest state found from nine collinear starts. The list's distances and energies, per Ni, are from rougher runs with fewer k-points, on the structure relaxed from parallel spins. With the full k-points, and relaxed only where that promised a gain, this state lies 5.0 meV per Ni below parallel spins. Relaxing this order promised next to no gain, so its structure is the one to which the parallel start relaxed. The list leaves out further states, from +0.7 up.", "The ground state's band edges weren't searched for again with spin–orbit coupling, so its gap with that may be too wide."]}}